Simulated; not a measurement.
{"formula": "CeTi2O6", "space_group": "C2/c", "property": "phonon spectrum", "method": {"name": "harmonic phonons by finite displacements in r²SCAN", "program": "The DFT code for the forces and phonopy 4.13 for the interpolation, with our own scripts for the force constants and sums", "known_error": "In our tests of r²SCAN on insulators without moments, the highest optical frequency at Γ, without any longitudinal shift, was typically 1.3% from the measured one (91 crystals) and the entropy at 298 K 1.2% (62), with nine in ten within about 6 and 4%, but one soft polar mode was 30% too low."}, "notes": ["The force constants are from frozen waves at 6 distinct wavevectors, on a superlattice that is at least 10 Å across.", "The LO–TO splitting is from Born charges and ε∞ found by perturbation theory with r²SCAN.", "The optical frequencies at Γ are without the shift of the longitudinal modes.", "The sums over the modes are given whether or not the crystal survives to each temperature, and leave out anharmonicity and thermal expansion.", "An instability between the calculated wavevectors could be missed, as could a weak one to a uniform strain.", "The Debye temperature is that of a Debye spectrum with the same mean frequency, and can lie far from the usual one, which rests on the sound waves.", "The dispersion's lines are in the reciprocal axes of the conventional cell, and run from Γ up to the wave that doubles the primitive cell. A point with * is interpolated, which is least sure for the lowest branches, and can make a real mode imaginary. At ζ = 0 the longitudinal modes have their shift for that direction.", "Wavevectors q are in the reciprocal axes of the conventional cell.", "The remaining notes are on the crystal's structure and ground state.", "A real form can lie above another if it is made at high pressure or temperature. DFT can also misrank two forms, as r²SCAN puts rutile above anatase, and hcp Co above bcc.", "The gap in r²SCAN is typically 20 to 30% too narrow, by our tests."], "caution": "The crystal's structure or ground state is in some doubt; see the notes after the results.", "values": {"has_imaginary_modes": false, "highest_frequency_cm-1": 776, "optical_frequencies_at_gamma_cm-1": [72, 104, 106, 117, 131, 136, 157, 175, 177, 182, 193, 232, 232, 232, 246, 247, 255, 259, 272, 292, 301, 311, 342, 342, 353, 359, 387, 396, 406, 409, 412, 417, 424, 439, 456, 462, 463, 464, 498, 502, 505, 520, 535, 537, 556, 564, 640, 687, 691, 699, 714], "highest_longitudinal_frequency_at_gamma_cm-1": 776, "frequencies_at_zone_boundary_cm-1": {"q = (1/2, 1/2, 0)": [64, 72, 80, 91, 109, 112, 133, 137, 139, 158, 168, 173, 186, 187, 211, 214, 233, 235, 254, 254, 274, 292, 298, 309, 318, 319, 345, 364, 378, 378, 409, 409, 412, 421, 426, 444, 447, 458, 461, 477, 480, 482, 520, 533, 538, 541, 551, 562, 631, 668, 680, 699, 715, 750], "q = (1, 0, 0)": [70, 79, 81, 98, 103, 105, 127, 144, 149, 158, 160, 175, 184, 190, 204, 236, 238, 250, 261, 267, 268, 272, 300, 305, 309, 327, 334, 361, 363, 384, 390, 404, 421, 422, 426, 433, 449, 451, 459, 468, 472, 479, 522, 536, 552, 553, 554, 556, 670, 670, 681, 699, 702, 755], "q = (1, 0, 1/2)": [78, 78, 96, 96, 113, 113, 125, 125, 162, 162, 185, 185, 223, 223, 234, 234, 255, 255, 262, 262, 266, 266, 280, 280, 310, 310, 342, 342, 368, 368, 387, 387, 417, 417, 450, 450, 455, 455, 466, 466, 485, 485, 512, 512, 535, 535, 545, 545, 677, 677, 695, 695, 736, 736], "q = (1/2, 1/2, 1/2)": [80, 83, 92, 103, 104, 108, 114, 125, 167, 171, 183, 198, 224, 224, 228, 231, 238, 240, 245, 249, 255, 274, 298, 303, 316, 316, 345, 350, 374, 381, 386, 393, 417, 422, 436, 438, 448, 454, 460, 490, 494, 495, 495, 514, 523, 537, 543, 556, 654, 671, 700, 702, 706, 742], "q = (0, 0, 1/2)": [82, 82, 98, 98, 109, 109, 119, 119, 162, 162, 192, 192, 204, 204, 236, 236, 248, 248, 257, 257, 265, 265, 295, 295, 338, 338, 350, 350, 371, 371, 386, 386, 419, 419, 442, 442, 449, 449, 466, 466, 491, 491, 509, 509, 534, 534, 554, 554, 645, 645, 700, 700, 718, 718]}, "dispersion_cm-1": {"(ζ, 0, 0)": {"ζ = 0": [0, 0, 0, 72, 104, 106, 117, 136, 157, 170, 177, 182, 187, 193, 232, 232, 232, 246, 253, 255, 260, 272, 292, 311, 339, 341, 342, 353, 359, 387, 396, 406, 409, 417, 419, 424, 439, 456, 463, 464, 498, 502, 505, 515, 535, 537, 556, 564, 640, 672, 687, 691, 714, 740], "ζ = 1/2*": [35, 46, 80, 98, 102, 105, 109, 137, 155, 157, 167, 170, 190, 196, 217, 234, 236, 254, 254, 263, 263, 266, 295, 309, 317, 340, 345, 358, 364, 386, 394, 397, 409, 420, 421, 424, 453, 453, 461, 469, 481, 488, 517, 538, 539, 543, 548, 560, 652, 677, 684, 695, 707, 750], "ζ = 1": [70, 79, 81, 98, 103, 105, 127, 144, 149, 158, 160, 175, 184, 190, 204, 236, 238, 250, 261, 267, 268, 272, 300, 305, 309, 327, 334, 361, 363, 384, 390, 404, 421, 422, 426, 433, 449, 451, 459, 468, 472, 479, 522, 536, 552, 553, 554, 556, 670, 670, 681, 699, 702, 755]}, "(0, ζ, 0)": {"ζ = 0": [0, 0, 0, 72, 104, 117, 131, 136, 143, 157, 175, 182, 183, 193, 231, 232, 245, 246, 247, 255, 259, 276, 292, 301, 337, 341, 353, 359, 386, 387, 396, 409, 412, 414, 424, 439, 456, 462, 463, 464, 496, 502, 505, 520, 535, 537, 556, 564, 604, 661, 687, 699, 714, 760], "ζ = 1/2*": [59, 68, 74, 94, 111, 129, 131, 133, 144, 157, 171, 175, 190, 196, 205, 209, 228, 236, 256, 259, 269, 286, 294, 313, 315, 329, 358, 364, 372, 386, 392, 413, 420, 421, 435, 439, 445, 457, 462, 467, 476, 488, 522, 525, 544, 546, 553, 563, 631, 671, 674, 700, 710, 754], "ζ = 1": [70, 79, 81, 98, 103, 105, 127, 144, 149, 158, 160, 175, 184, 190, 204, 236, 238, 250, 261, 267, 268, 272, 300, 305, 309, 327, 334, 361, 363, 384, 390, 404, 421, 422, 426, 433, 449, 451, 459, 468, 472, 479, 522, 536, 552, 553, 554, 556, 670, 670, 681, 699, 702, 755]}, "(0, 0, ζ)": {"ζ = 0": [0, 0, 0, 72, 104, 106, 117, 133, 136, 157, 177, 182, 193, 196, 232, 232, 240, 246, 247, 255, 272, 291, 292, 311, 333, 341, 342, 359, 387, 396, 406, 406, 409, 417, 424, 439, 442, 462, 463, 464, 482, 498, 502, 505, 535, 537, 556, 564, 640, 686, 687, 691, 714, 741], "ζ = 1/4*": [59, 64, 80, 99, 108, 109, 123, 126, 145, 168, 171, 172, 194, 203, 227, 228, 243, 245, 251, 262, 266, 281, 307, 309, 323, 340, 353, 363, 364, 378, 395, 398, 413, 419, 430, 447, 448, 456, 460, 472, 481, 485, 502, 516, 532, 537, 556, 561, 635, 671, 695, 702, 710, 735], "ζ = 1/2": [82, 82, 98, 98, 109, 109, 119, 119, 162, 162, 192, 192, 204, 204, 236, 236, 248, 248, 257, 257, 265, 265, 295, 295, 338, 338, 350, 350, 371, 371, 386, 386, 419, 419, 442, 442, 449, 449, 466, 466, 491, 491, 509, 509, 534, 534, 554, 554, 645, 645, 700, 700, 718, 718]}}, "density_of_states": {"bin_width_cm-1": 40, "percent_of_modes": [0, 3, 9, 5, 7, 7, 9, 6, 6, 7, 7, 9, 6, 8, 0, 0, 3, 5, 2, 0]}, "mean_frequency_cm-1": 356, "mean_frequency_by_element_cm-1": {"Ce": 130, "Ti": 301, "O": 413}, "debye_temperature_of_the_mean_frequency_K": 684, "widest_gap_cm-1": 39, "branch_groups": [{"branches": 48, "range_cm-1": [0, 565], "kinetic_energy_percent": {"O": 64, "Ti": 24, "Ce": 12}}, {"branches": 6, "range_cm-1": [604, 776], "kinetic_energy_percent": {"O": 90}}], "zero_point_energy_meV_per_atom": 66.3, "vibrational_free_energy_meV_per_atom": {"50 K": 66, "100 K": 65, "200 K": 56, "298 K": 40, "600 K": -44, "1000 K": -212}, "vibrational_entropy_J_per_K_mol_atoms": {"50 K": 1.1, "100 K": 4.4, "200 K": 12.1, "298 K": 18.9, "600 K": 33.9, "1000 K": 46.1}, "isochoric_heat_capacity_J_per_K_mol_atoms": {"50 K": 2.6, "100 K": 7.4, "200 K": 15.0, "298 K": 19.1, "600 K": 23.2, "1000 K": 24.3}, "isochoric_specific_heat_at_298_K_J_per_g_K": 0.519, "mean_on_site_force_constant_N_per_m": {"Ce": 204, "Ti": 327, "O": 187}, "rms_displacement_along_one_axis_at_298_K_Å": {"Ce": 0.076, "Ti": 0.073, "O": 0.083}, "rms_displacement_along_one_axis_at_0_K_Å": {"Ce": 0.034, "Ti": 0.041, "O": 0.057}, "rms_displacement_by_axis_at_298_K_Å": {"Ce": {"a": 0.069, "b": 0.088, "c": 0.069}, "Ti": {"a": 0.076, "b": 0.072, "c": 0.068}, "O": {"a": 0.084, "b": 0.083, "c": 0.08}}}, "measured": ["Measured on CeTi2O6 (C2/m): heat capacity 173 J/(mol K) (298.15 K, adiabatic calorimetry).", "Measured on CeTi2O6 (C2/m): heat capacity 173 J/(mol K), or 19.2 J/(K·mol of atoms) (298.15 K, adiabatic calorimetry).", "Measured on CeTi2O6 (C2/m): standard entropy 171.6 J/(mol K) (298.15 K, adiabatic calorimetry)."], "structure": {"cell": {"a": 10.556, "b": 8.559, "c": 5.164, "beta": 114.81}, "sites": [["Ce", "4e", 0, 0.1873, 0.25], ["Ti", "8f", 0.2283, 0.4188, 0.9386], ["O", "8f", 0.1358, 0.4112, 0.5344], ["O", "8f", 0.1376, 0.0469, 0.6439], ["O", "8f", 0.1389, 0.2548, 0.04]], "relaxed_in": "r²SCAN", "starting_structure": "a calculated one from the Materials Project"}, "ground_state": {"method": "r²SCAN", "program": "dft", "energy_above_hull_meV_per_atom": 40, "magnetic_order": "none"}, "notes_on_the_results": {"notes": ["The zone's boundary is listed only where a wave doubles the cell. The softest mode there has 72% of its kinetic energy on Ce and 18% on Ti. Ce moves furthest.", "The remaining notes are on the crystal's structure and ground state.", "Another structure of this formula, one from the Materials Project in space group C2/m, lies 35 meV per atom below the crystal."]}, "run_times": {"this_property": ["r²SCAN single point, 125 runs: from 13 s (18 atoms, 128 k-points) to 73 s (36 atoms, 64 k-points) on 16 vCPUs, summing to 68 min.", "r²SCAN DFPT permittivity and Born charges with their ground state (18 atoms, 90 k-points, 144-point k-mesh for the field's response in a reduced basis): 3.6 min on 16 vCPUs (AMD EPYC).", "phonopy, phonon spectrum and thermal properties from given force constants (18 atoms): 14 s on 4 vCPUs (Intel Xeon).", "phonopy, phonon density of states from given force constants (18 atoms): 6 s on 4 vCPUs (Intel Xeon).", "phonopy, phonon dispersion from given force constants (18 atoms): 1 s on 4 vCPUs (Intel Xeon).", "Together these used 19 vCPU-hours."]}}